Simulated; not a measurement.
{"formula": "Sr2PtAl", "space_group": "R3m", "property": "one free layer's structure and bands, and the energy to peel it off the crystal", "method": {"name": "r²SCAN+rVV10", "program": "dft", "known_error": "In our tests its exfoliation energies lay within the wide scatter of measurements for three crystals and 35% under the one measurement for a fourth, and of gapless layers only graphene has been compared, whose work function it put 0.3 eV too low."}, "notes": ["Energies are for each Å² that the layer has in the crystal.", "The layer's values leave out spin–orbit coupling.", "The layer was relaxed with about 14 Å of vacuum between its images, keeping its symmetry, and wasn't tested for distortions or unstable vibrations. Its cell is converged to about 0.3% by its stress, with any steps made between relaxations in fixed cells.", "The space group and the ground state are the bulk crystal's, as are the sizes of the errors in the later notes, though their warnings about the method hold for the layer too."], "caution": "Some of these results are doubtful; see the notes after them.", "values": {"exfoliation_energy_meV_per_Å2": 43.4, "exfoliation_energy_meV_per_atom": 176, "layer_band_gap_eV": 0.0, "layer_states_at_fermi_level_per_eV_per_atom": 1.07, "layer_work_function_eV": 2.73, "layer_magnetic_order": "none", "layer_thickness_between_outermost_nuclei_Å": 4.01, "layer_strain_when_freed_percent": 2.2, "layer_spacing_in_the_crystal_Å": 8.29, "shortest_contact_between_layers_Å": 4.67}, "structure": {"free_layer": {"layer_group_in_its_standard_setting": "p-6m2", "cell": {"a": 4.422, "b": 4.422, "gamma": 120.0}, "columns": ["element", "x", "y", "height_Å"], "atoms": [["Sr", 0.0, 0.0, -2.003], ["Sr", 0.0, 0.0, 2.003], ["Pt", 0.3333, 0.6667, 0.0], ["Al", 0.6667, 0.3333, 0.0]], "relaxed_in": "r²SCAN+rVV10"}, "bulk_crystal": {"cell": {"a": 4.325, "c": 24.858}, "sites": [["Sr", "3a", 0, 0, 0], ["Sr", "3a", 0, 0, 0.1745], ["Pt", "3a", 0, 0, 0.4205], ["Al", "3a", 0, 0, 0.754]], "relaxed_in": "r²SCAN+rVV10", "starting_structure": "a calculated one from the Alexandria database"}}, "ground_state": {"method": "r²SCAN+rVV10", "program": "dft", "energy_above_hull_meV_per_atom": 28, "magnetic_order": "none"}, "notes_on_the_results": {"notes": ["Those differ slightly, which adds to the error of any difference between the runs, and can by itself fail a check.", "The shortest contact between the crystal's layers is Sr–Sr, which may be partly a chemical bond, unlike those in the van der Waals crystals of our tests."]}, "run_times": {"this_property": ["r²SCAN+rVV10 single point (4 atoms, 1,352 k-points): 53 s on 4 vCPUs (AMD EPYC).", "r²SCAN+rVV10 single point (4 atoms, 1,352 k-points): 21 s on 16 vCPUs (AMD EPYC).", "r²SCAN+rVV10 single point, 4 runs (4 atoms, 169 k-points, cell with vacuum): from 17 s to 3.7 min (spin-polarised) on 4 vCPUs (AMD EPYC), summing to 7.0 min.", "r²SCAN+rVV10 relaxation in a fixed cell, 4 runs (4 atoms, 169 k-points, cell with vacuum): from 39 s (3 steps) to 58 s (4 steps) on 4 vCPUs (AMD EPYC), summing to 3.2 min.", "r²SCAN+rVV10 single point with band energies (4 atoms, 169 k-points, bands at 90 k-points, cell with vacuum): 40 s on 4 vCPUs (AMD EPYC).", "Together these used 53 vCPU-minutes."]}}